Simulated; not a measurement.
{"formula": "MnSn2NbO8", "space_group": "Cmmm", "property": "band gap and magnetic moments under pressure", "method": {"name": "r²SCAN+U (U = 1.7 eV on Mn), from cells of slightly less and more volume with the shape and atoms relaxed, at 0 K", "program": "dft", "known_error": "In our tests of r²SCAN on nine mostly stiff crystals without moments, the gap's dE/d ln V was on average 1.0 eV from the measured one and its dE/dP 7 meV per GPa, though a soft crystal's error per GPa can be many times that, and those tests say nothing of a magnet's slopes."}, "notes": ["The slopes leave out spin–orbit coupling, which can change them.", "The remaining notes are on the crystal's structure and ground state.", "In our tests on oxides, the gap in r²SCAN with a U missed measured ones by 0.5 eV on average, and was about as often too wide as too narrow.", "r²SCAN+U can choose the wrong magnetic order, or give one to a crystal that really has none."], "caution": "Some of these results are doubtful; see the notes after them.", "structure": {"cell": {"a": 6.693, "b": 6.574, "c": 6.323}, "sites": [["Mn", "2a", 0, 0, 0], ["Sn", "4l", 0, 0.5, 0.2469], ["Nb", "2d", 0, 0, 0.5], ["O", "4i", 0, 0.2941, 0], ["O", "4j", 0, 0.3023, 0.5], ["O", "8o", 0.1936, 0, 0.2631]], "relaxed_in": "r²SCAN+U (U = 1.7 eV on Mn)", "starting_structure": "a calculated one from the Alexandria database"}, "values": {"gap_slope_with_pressure_meV_per_GPa": null, "gap_slope_with_log_volume_eV": null, "least_direct_gap_slope_with_log_volume_eV": null, "hydrostatic_bulk_modulus_GPa": 211}, "ground_state": {"method": "r²SCAN+U", "program": "dft", "energy_above_hull_meV_per_atom": 48, "band_gap_eV": 0.79, "band_gap_with_spin_orbit_eV": 0.79, "magnetic_order": "antiferromagnetic"}, "notes_on_the_results": {"notes": ["With 2% less and more volume (steps of 0.02 in ln V), and the shape and atoms relaxed, in the same magnetic order, the pressure changes by +4.43 and −4.02 GPa, which is a bulk modulus of 211 GPa. Each 1% of volume changes a by 0.39%, b by 0.36% and c by 0.25%.", "The r²SCAN+U gap changes by +35 meV when squeezed and by −47 meV when stretched. Those make no single slope. The squeezed side alone gives a dE/d ln V of −1.77 eV and the stretched side −2.37, and neither counts as a result.", "The least direct gap changes by +48 meV when squeezed and by −71 meV when stretched. Those make no single slope. The squeezed side alone gives a dE/d ln V of −2.38 eV and the stretched side −3.56, and neither counts as a result.", "The integral of the spin density's size, which is 0.35 μB per atom, changes by −0.42% when squeezed and by +0.47% when stretched, so d ln m/d ln V is 0.22.", "A small strain leads to a lower energy, so the structure may be unstable, and these results are for it with its symmetry kept."]}, "run_times": {"this_property": ["r²SCAN+U relaxation in a fixed cell, 7 runs (24 atoms, 128 k-points, spin-polarised): from 35 s (3 steps) to 68 s (5 steps) on 16 vCPUs (AMD EPYC), summing to 6.2 min.", "r²SCAN+U single point with band energies, 3 runs (24 atoms, 128 k-points, spin-polarised): from 26 s (bands at 39 k-points) to 31 s (bands at 52 k-points) on 16 vCPUs (AMD EPYC), summing to 83 s.", "Together these used 2.0 vCPU-hours."]}}